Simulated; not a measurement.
{"material": "a (110) superlattice of rutile TiO₂ and GeO₂, with 1 and 3 planes of cations in turn, stress-free", "wanted": "its permittivity, soft modes and gap, as a capacitor's dielectric", "series": ["a (110) superlattice of rutile TiO₂ and another oxide, with 1 and 3 planes of cations in turn, stress-free: that oxide changes", "a (110) superlattice of rutile TiO₂ and GeO₂, stress-free: the number of planes of each changes", "a (hkl) superlattice of rutile TiO₂ and GeO₂, with 1 and 3 planes of cations in turn, stress-free: the layers' plane changes"], "method": "Plane-wave PAW DFT in VASP 6.6.1 (a patched build, r10), at 0 K and without spin, in a neutral periodic cell, Ti₄Ge₁₂O₃₂. It has a cutoff of 600 eV, mostly the GW potentials, a correction for Pulay stress, and 6 k-points, moved a quarter of a step off Γ. The learned potential PET-MAD searched for distortions from 34 shaken starts, and PBEsol relaxed its lowest minimum. Each functional relaxed the atoms and the lattice itself, and went on downhill wherever a vibration at Γ was unstable, alone or with a strain, whose stiffness was taken from the learned potential. So only distortions with this cell's period were tried. Force constants are by central differences: along all 141 directions in PBEsol, and along the soft and polar ones (15 in r²SCAN+rVV10 and 15 in the LDA) in the others, with PBEsol's between the rest. Optical permittivities and Born charges are by perturbation theory, which VASP doesn't have for meta-GGAs. So each permittivity that is labelled r²SCAN+rVV10 has that functional's structure and forces, but PBEsol's optical part and Born charges on that structure. For fields of 1 MV/cm, the atoms are relaxed at fixed strain under the field's forces on their zero-field Born charges, with the symmetry that the field leaves. Gaps are on a finer mesh through Γ. A hybrid's is for the r²SCAN+rVV10 structure, as PBEsol's gap there plus the hybrid's change from it on a coarse mesh. The dielectric-dependent hybrid is PBE0 with its share of exact exchange set to 1 over PBEsol's mean optical permittivity there. In r²SCAN+rVV10 the force on an atom of Ge has a numerical ripple as it crosses the real-space grid. That was measured by sliding the whole crystal rigidly, at one k-point, and taken off the force constants, though some of it remains in the structure and in the values in a field. ", "definitions": "Permittivities are relative and at fixed strain, for one domain with classical ions at 0 K, and have no part from moving walls, hopping defects or carriers. a, b and c are the conventional axes of the ideal rutile structure, as this cell deforms them. Where it shears them, values along a, b and c are along the three perpendicular directions that lie nearest to them. A mean is a third of the trace. A numerical range is for every force constant being 0.1 eV/Å² stiffer or softer, and a permittivity is given as over a value where a direction that carries a dipole is too flat to resolve. The permittivity between two fields is the change in electric displacement over the change in field, each applied to the relaxed cell. An axis's soft mode is the lowest transverse vibration that gives at least a tenth of the ions' permittivity along it, or else the one that gives most. Where several give about a tenth, a slight change in the forces can change which that is. A negative frequency is an imaginary one. A polar distortion is one that allows a polarisation which the ions on their ideal sites wouldn't, and may be only a dopant's off-centring. Shifts are from the nearest ideal sites, less the anions' mean shift. Their polarisation has no part from the electrons, and includes that of the atoms that move around a dopant or vacancy, which isn't ferroelectricity. Space groups hold within 0.012 Å, and coordinations are Hoppe's effective ones. A cell's framework is the bonds of the cations on Ti's sites, up to 1.3 times each one's mean length. The cell counts as its phase while it keeps most of the ideal framework's bonds, gains few others, and keeps roughly its shape, so it may be tilted, distorted, or rebuilt around a dopant.", "known_errors": ["Against measurements, where the first method is judged by marks that were set beforehand. In these checks alone, a cell with any polar distortion counts as having a 1/ε of 0, since none of the measured crystals is ferroelectric.", "1/ε of rutile, anatase, SnO₂ and GeO₂ at room temperature, in r²SCAN+rVV10, PBEsol and the LDA: 7 values are off by a mean 27%, 31% and 21%, or with signs −23%, −31% and −19% (mark 20%). That misses.", "1/ε of rutile, titanates and BaZrO₃ under 50 K, in r²SCAN+rVV10, PBEsol and the LDA: 6 values are off by a mean 32%, 49% and 31%, or with signs −27%, −49% and −2.7% (mark 20%). That misses.", "1/ε between undoped oxides or their axes, in r²SCAN+rVV10, PBEsol and the LDA: 20 changes are off by 23%, 24% and 26% of their mean size (mark 50%); the sign is right in 20, 20 and 20 of 20 (mark 80%). That passes. Scored again afterwards, with each polar cell's own permittivity: 20 changes are off by 24%, 26% and 26% of their mean size; the sign is right in 20, 19 and 20 of 20.", "SrTiO₃'s permittivity between ±1 MV/cm at room temperature, from a fit that is probably extrapolated, and which of two directions in rutile a field lowers more, in r²SCAN+rVV10, PBEsol and the LDA: 1 value is off by 39%, 54% and 17%, or with signs 39%, 54% and 17% (mark 30%); the sign is right in 1, 1 and 1 of 1 (mark 100%). That misses.", "Undoped oxides' soft modes at room temperature, in r²SCAN+rVV10, PBEsol and the LDA: 11 values are off by a mean 17%, 27% and 15%, or with signs −14%, −27% and −9% (mark 15%). That misses.", "Undoped oxides' lattice constants at room temperature, in r²SCAN+rVV10, PBEsol and the LDA: 12 values are off by a mean 0.2%, 0.3% and 1.2%, or with signs −0.2%, −0.3% and −1.2% (mark 0.5%). That passes.", "Undoped oxides' optical permittivity, which for the first method is PBEsol's on its structure, in r²SCAN+rVV10, PBEsol and the LDA: 7 values are off by a mean 15%, 16% and 15%, or with signs 15%, 16% and 15% (mark 10%). That misses.", "Undoped oxides' gaps, mostly optical ones, in HSE06, the dielectric-dependent hybrid, r²SCAN+rVV10, PBEsol and the LDA: 18 values are off by a mean 8%, 6%, 29%, 42% and 40%, or with signs −2.6%, 3.0%, −29%, −42% and −40% (mark 10%); 11 changes are off by 38%, 20%, 38%, 48% and 43% of their mean size (mark 50%); the sign is right in 10, 11, 10, 9 and 10 of 11 (mark 80%). That passes.", "No superlattice has a check against measurements.", "Undoped rutile TiO₂ is much too soft here. Its permittivity in r²SCAN+rVV10 is about 270 along a and 440 along c, against a measured 90 and 167 at room temperature, and 115 and 251 at 4 K (Samara and Peercy). So it probably turns polar too readily with strain or dopants. In PBEsol even the stress-free crystal distorts, by its vibration at (½, ½, ¼), which the real one doesn't.", "A ferroelectric cell's permittivity is that of one frozen domain. So a dopant or strain that makes it more polar can lower it here, and yet raise it at room temperature, by bringing the Curie point nearer. No such permittivity has a check against measurements.", "A finer k-mesh moved a soft mode's force constant by up to 0.1 eV/Å² in rutile, anatase and SrTiO₃, which is about 3% of a permittivity of 100, and 30% of one of 1,000. Equivalent axes can differ by as much. Four cases were repeated whole on finer meshes, which moved their gaps by under 1%.", "In the first 63 repeats in Quantum ESPRESSO, with other potentials, PBEsol's 1/ε differed by a median 3%. Soft crystals differed more: KTaO₃'s permittivity was about 330 here and 2,500 there, and BaO's 109 and 75.", "The learned potential slightly favours polar forms. Of the first 135 cells that were searched again from another seed, two ended lower, by 1 and 4 meV per formula unit. "], "doubts": ["Some of these results are doubtful; see the notes after them."], "static_permittivity_normal_to_the_layers": {"PBEsol": 20.8}, "principal_static_permittivities": {"PBEsol": [20.8, 29.1, 53.0]}, "optical_permittivity_along_a_b_c": {"PBEsol": [4.99, 4.99, 5.68]}, "normal to the layers": {"static_permittivity's_numerical_range": {"PBEsol": [20.7, 21.0]}, "permittivity_between_fields_of_±1_MV_per_cm": {"PBEsol": 20.8}, "polarisation_gained_in_each_field_uC_per_cm2": {"PBEsol": [1.76, 1.76]}, "energy_stored_in_each_field_J_per_cm3": {"PBEsol": [0.88, 0.88]}}, "its_share_of_the_ions'_permittivity": {"PBEsol": [0.31, 0.31, 0.53]}, "the_cell's_lowest_and_highest_optical_vibration_per_cm": {"PBEsol": [81, 842]}, "gap_eV": {"PBEsol": 1.49, "HSE06": 3.3, "dielectric-dependent hybrid": 3.45}, "dielectric-dependent_hybrid's_share_of_exact_exchange": 0.192, "space_group": {"r²SCAN+rVV10": "Pmmm", "PBEsol": "Pmm2, with a polar distortion", "LDA": "Pmm2, with a polar distortion"}, "a_b_c_A": {"PBEsol": [4.479, 4.479, 2.892]}, "angles_deg": {"PBEsol": [90.0, 90.0, 90.0]}, "volume_per_formula_unit_A3": {"PBEsol": 29.01}, "polarisation_of_the_ions'_shifts_by_formal_charges_uC_per_cm2": {"PBEsol": 2.2}, "saddles_that_it_left": {"PBEsol": ["Pmmm, with a vibration of 63i per cm, for a gain of 0.11 meV per formula unit"]}, "changes": {"from": "rutile TiO₂, stress-free", "the gap, in eV": {"PBEsol": -0.38, "HSE06": -0.1, "dielectric-dependent hybrid": 0.45, "methods_agree_on_the_sign": "no"}}, "a_further_search": "A search three times as long as the first, from another seed, ended no more than 0.5 meV per formula unit lower in PBEsol.", "notes_on_the_results": {"doubts": ["The cell has a polar distortion in PBEsol and the LDA but not in r²SCAN+rVV10, so their static permittivities lie on opposite sides of a polar instability.", "In PBEsol and the LDA the cell is polar, so its permittivity may be a frozen ferroelectric's, and far from that at room temperature."]}, "run_times": ["a search with the learned potential PET-MAD, 4 runs (24 to 48 atoms): 45 to 206 s each on 16 vCPUs (AMD EPYC).", "PBEsol relaxation in VASP, 4 runs (48 atoms): 387 to 774 s each on 32 vCPUs (AMD EPYC, Intel Xeon).", "PBEsol forces on displaced atoms in VASP, 6 runs (48 atoms): 1,442 to 2,510 s each on 32 vCPUs (AMD EPYC).", "r²SCAN+rVV10 relaxation in VASP, 2 runs (48 atoms): 1,438 to 1,583 s each on 32 vCPUs (Intel Xeon).", "PBEsol permittivity and Born charges by perturbation theory in VASP, 2 runs (48 atoms): 1,924 to 2,501 s each on 32 vCPUs (AMD EPYC).", "r²SCAN+rVV10 forces on displaced atoms in VASP, 5 runs (48 atoms): 776 to 1,544 s each on 32 vCPUs (AMD EPYC).", "r²SCAN+rVV10 forces on a crystal that slides across the grid in VASP, 11 runs (24 to 48 atoms): 154 to 1,198 s each on 16 vCPUs (AMD EPYC, Intel Xeon).", "r²SCAN+rVV10 relaxation under constant forces in VASP (48 atoms): 756 s on 32 vCPUs (Intel Xeon).", "r²SCAN+rVV10 levels on a fine mesh in VASP (48 atoms): 818 s on 32 vCPUs (AMD EPYC).", "PBEsol relaxation under constant forces in VASP (48 atoms): 414 s on 32 vCPUs (AMD EPYC).", "PBEsol levels on a fine mesh in VASP, 2 runs (48 atoms): 363 to 542 s each on 32 vCPUs (AMD EPYC).", "LDA relaxation in VASP (48 atoms): 833 s on 32 vCPUs (AMD EPYC).", "LDA forces on displaced atoms in VASP, 3 runs (48 atoms): 277 to 1,689 s each on 32 vCPUs (AMD EPYC, Intel Xeon).", "LDA permittivity and Born charges by perturbation theory in VASP (48 atoms): 4,247 s on 32 vCPUs (Intel Xeon).", "LDA relaxation under constant forces in VASP (48 atoms): 524 s on 32 vCPUs (AMD EPYC).", "LDA levels on a fine mesh in VASP (48 atoms): 413 s on 32 vCPUs (Intel Xeon).", "HSE06 single point in VASP, 3 runs (24 to 48 atoms): 557 to 1,993 s each on 32 vCPUs (AMD EPYC, Intel Xeon).", "dielectric-dependent hybrid single point in VASP (48 atoms): 1,086 s on 32 vCPUs (Intel Xeon).", "PBEsol relaxation in VASP, 6 runs (24 atoms): 185 to 577 s each on 16 vCPUs (AMD EPYC, Intel Xeon).", "PBEsol forces on displaced atoms in VASP, 9 runs (24 atoms): 512 to 931 s each on 16 vCPUs (AMD EPYC, Intel Xeon).", "r²SCAN+rVV10 relaxation in VASP, 4 runs (24 atoms): 936 to 1,492 s each on 16 vCPUs (AMD EPYC, Intel Xeon).", "PBEsol permittivity and Born charges by perturbation theory in VASP, 2 runs (24 atoms): 937 to 1,226 s each on 16 vCPUs (AMD EPYC).", "r²SCAN+rVV10 forces on displaced atoms in VASP, 4 runs (24 atoms): 676 to 924 s each on 16 vCPUs (AMD EPYC, Intel Xeon).", "LDA relaxation in VASP, 2 runs (24 atoms): 311 to 877 s each on 16 vCPUs (AMD EPYC).", "LDA forces on displaced atoms in VASP, 2 runs (24 atoms): 286 to 407 s each on 16 vCPUs (AMD EPYC, Intel Xeon).", "PBEsol levels on a fine mesh in VASP, 2 runs (24 atoms): 126 to 295 s each on 16 vCPUs (AMD EPYC, Intel Xeon)."]}